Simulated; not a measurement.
{"formula": "PtAuAl2", "space_group": "P4mm", "property": "orbital make-up of the electronic states", "method": {"name": "r²SCAN, with Löwdin's projections of the states", "program": "our DFT code", "known_error": "In our tests on 61 crystals, our DFT code and VASP agreed within 0.05 eV on a centre and 1 point on a share nine times in ten, but another choice of orbitals often changes a share by 10 to 60% of itself, and typically moves a centre by 0.1 eV, or by 0.3 for an early metal's d and 0.7 for a metal's p."}, "notes": ["Our DFT code projects the states on free atoms' orbitals, made orthogonal by Löwdin's method, and our own script averages over energy, so counts and shares are approximate.", "A shell's centre is the mean energy of the middle 80% of its filled states, over all its element's atoms, and its marks are the means around their 10% and 90% points. Its count includes its share of the bonds, so a formally empty shell has one too.", "Energies are from the Fermi level, and states are counted down to −12 eV, or −17 for Al 3p. A shell may have gaps between its marks, so its centre is a mean and needn't be a level. Weight in a distant band can pull a mark far out, and the centre too.", "Densities of states are of both spins, and are converged to about 5%, except beside narrow peaks and in dips. Those at the Fermi level are averaged over about 0.1 eV, so beside a steep edge they take in its tail.", "The rest of the states lies in shells that aren't named, such as most elements' outer s, or in no orbital, as between the atoms. Most metals' empty p shells aren't projected on, so their neighbours' counts and shares take in part of that weight.", "These states are calculated without spin–orbit coupling, which would split Au 5d and Pt 5d."], "structure": {"cell": {"a": 3.454, "c": 5.283}, "sites": [["Pt", "1a", 0, 0, 0], ["Au", "1b", 0.5, 0.5, 0.3413], ["Al", "1a", 0, 0, 0.5229], ["Al", "1b", 0.5, 0.5, 0.8362]], "relaxed_in": "r²SCAN", "starting_structure": "a calculated one from the Alexandria database"}, "values": {"filled_shells": {"Pt 5d": {"electrons_per_atom": 9.1, "centre_eV": -3.66, "lower_mark_eV": -5.9, "upper_mark_eV": -1.9}, "Au 5d": {"electrons_per_atom": 9.6, "centre_eV": -5.65, "lower_mark_eV": -7.0, "upper_mark_eV": -3.7}, "Al 3p": {"electrons_per_atom": 2.2, "centre_eV": -4.41, "lower_mark_eV": -8.5, "upper_mark_eV": -0.8}}, "states_at_the_fermi_level_per_eV_per_atom": 0.26, "mean_states_per_eV_per_atom_in_ranges_from_the_fermi_level": {"−1.5 to 0 eV": 0.37, "−0.3 to 0 eV": 0.29, "0 to 0.3 eV": 0.21, "0 to 1.5 eV": 0.15}, "shares_at_the_fermi_level_percent": {"Al 3p": 53, "Pt 5d": 16, "Au 5d": 5, "the rest": 27}, "states_at_the_fermi_level_per_eV_per_atom_of_its_element": {"Pt 5d": 0.16, "Au 5d": 0.047, "Al 3p": 0.27}}, "ground_state": {"method": "r²SCAN", "program": "our DFT code", "energy_above_hull_meV_per_atom": 87, "magnetic_order": "none"}, "notes_on_the_results": {"notes": ["Within 1.5 eV of the Fermi level the density of states, per eV and atom and averaged over about 0.1 eV, is highest (0.51) at −1.15 eV. Within 1.5 eV of the Fermi level it is lowest (0.10) at +1.00 eV."]}, "run_times": {"this_property": ["Our DFT code, r²SCAN single point with density of states (4 atoms, 700 k-points, 4,693-point k-mesh for the density of states): 38 s on 4 vCPUs (Intel Xeon)."]}}